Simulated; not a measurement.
{"material": "amorphous SiO₂/largely crystalline HfO₂ with an oxide layer of 75% Na and 25% Ta", "family": "dipole layers between amorphous silica and largely crystalline hafnia", "design": {"dopant": "Na", "codopant": "Ta", "share": 25}, "added_cations_1e14_per_cm2": {"Na": 5.44, "Ta": 1.81}, "method": "Learned potentials made this structure. NEP89 quenched the two films, and PET-MAD relaxed them, and then, with every mass set to 25 u, melted the middle of the stack at 5000 K, held it at 3200 K for 4.5 ps, cooled it to 1400 K in 9 ps and then to 100 K, and relaxed it. r²SCAN at 500 eV (PAW, Γ point, dipole correction) then relaxed it for up to 12 steps, towards 0.12 eV/Å. Atoms tagged 0 stayed where the potentials put them, and those tagged 2 moved as one body. The undoped stacks' and crystalline oxides' values were calculated beforehand in the DFT code, with the same PAW files. A threshold shift is the vacuum step of a blank, which is the same stack with a layer of HfO₂, less this stack's.", "check_against_measurements": "This method missed its check: for six elements, differences between mean shifts were 0.32 V off, where 0.25 was allowed and predicting no change gives 0.44. That supports a large change's direction, and not its size. The other quantities are unchecked. No measured shift was compared for Na.", "limits": "There is no silicon channel, gate metal or fixed charge, and the layer was put at the interface by hand. The potentials have no explicit long-range electrostatics. PET-MAD's energies favour large dipoles more than r²SCAN's do, so it probably exaggerates differences between layers. The slab's free faces can set its gap. The melt's height is fixed by an assumed volume for each oxide, which the added thickness mostly repeats.", "note": "This is one small glass. Its step scatters from glass to glass by 0.6 to 1.2 V, depending on the layer, so only the mean of many is a prediction. A state's shares are as the DFT code divides it among the atoms, and another division would give other shares.", "zero_of_the_shifts": "The blank only adds HfO₂ to HfO₂, which should shift nothing, yet its vacuum step lies 0.26 ± 0.05 V from that of the stack with no layer, for an unknown cause. So the zero of these shifts is unsure by about that much, and those from the blank were mostly more negative than the measured ones.", "threshold_shift_of_all_cells_V": {"mean": -1.334, "standard_error": 0.088, "cells": 127, "mean_from_the_stack_with_no_layer": -1.066}, "r2SCAN": {"vacuum_step_hafnia_less_silica_eV": 0.356, "slab_gap_eV": 3.682, "highest_filled_state_shares": {"O": 0.95, "Si": 0.0, "Hf": 0.05, "Na": 0.0, "Ta": 0.0}, "lowest_empty_state_shares": {"O": 0.66, "Si": 0.27, "Hf": 0.01, "Na": 0.03, "Ta": 0.03}, "threshold_shift_V": -1.411, "largest_force_left_eV_per_angstrom": 0.087, "dopants": {"Na": {"effective_coordination_number": 3.94, "oxygen_bond_angstrom": 2.352, "share_of_its_oxygens_on_Si": 0.39, "share_of_its_oxygens_on_Hf": 0.78}, "Ta": {"effective_coordination_number": 4.23, "oxygen_bond_angstrom": 1.875, "share_of_its_oxygens_on_Si": 0.33, "share_of_its_oxygens_on_Hf": 0.67}}, "Si_O_Si_bridges": 43, "oxygens_on_one_Si": 10, "O_O_bonds": 0}, "structure_from_the_learned_potentials": {"cell_angstrom": [10.5, 10.5, 29.0], "elements": "O Si O O O Si Si Si Si O O Si O O Si O O Si O O O Si O O O O O Si Si Si O O O O O Si O Si O Si O O O Si Si O O O Si Si O O Si O Si O O O O O O Si O O Si O O O O O O Si Hf O O Hf O Hf O Hf O O Hf O Hf O O O O O Hf Hf Hf O O Hf O O O Hf O Hf O Hf O O O O Hf Hf Hf Hf O Hf O O O Hf O O O O O Hf O Hf O O O O Hf O O O O Hf O O O O O Hf O O O Na O Na Na Ta O Na Na O Ta O O O O Na", "tags": "0001011010000111101011011110001101000101110000011001111010000110010101112222112111222211111122212211222211112211122221122121221111122111212222111111111111111111", "positions_angstrom": [[9.705, 2.914, 5.492], [5.353, 4.503, 6.903], [2.316, 9.972, 6.017], [6.147, 3.656, 10.83], [0.91, 6.389, 7.833], [9.166, 6.05, 12.198], [6.844, 9.954, 11.548], [0.956, 6.766, 6.233], [2.581, 5.218, 14.578], [6.154, 0.969, 8.098], [7.594, 1.298, 5.93], [10.492, 2.656, 8.642], [0.578, 3.699, 7.547], [7.042, 8.807, 10.354], [5.445, 2.188, 11.051], [2.113, 7.722, 9.982], [2.093, 10.213, 10.469], [9.18, 1.547, 6.269], [6.524, 0.936, 10.837], [6.654, 5.392, 6.524], [0.915, 3.683, 12.035], [3.118, 8.929, 10.518], [1.204, 1.643, 9.02], [0.412, 10.331, 12.771], [8.388, 6.39, 13.582], [3.155, 8.512, 12.113], [8.872, 4.457, 12.004], [7.882, 5.614, 7.529], [3.874, 9.891, 6.553], [2.011, 6.292, 9.018], [8.635, 4.154, 15.139], [6.294, 6.248, 10.15], [5.508, 2.968, 6.386], [2.749, 5.369, 12.878], [10.183, 0.298, 5.919], [0.75, 9.684, 6.482], [4.953, 0.424, 5.851], [7.507, 7.329, 9.849], [9.308, 1.839, 7.867], [1.511, 5.212, 11.828], [10.031, 0.048, 10.281], [4.667, 2.207, 12.435], [0.666, 5.363, 5.41], [6.073, 1.426, 6.533], [3.725, 6.947, 6.716], [9.153, 5.271, 6.684], [5.13, 4.514, 8.524], [1.899, 5.194, 10.205], [9.894, 3.311, 11.536], [10.303, 4.247, 6.226], [4.221, 5.457, 6.258], [9.896, 3.353, 9.936], [0.919, 0.103, 9.435], [8.344, 10.028, 12.215], [6.307, 4.709, 9.612], [3.804, 10.355, 8.118], [9.475, 1.89, 12.127], [2.442, 7.147, 5.78], [4.506, 8.368, 6.478], [0.769, 9.697, 8.116], [0.193, 8.203, 6.016], [7.993, 5.7, 15.086], [5.888, 9.896, 12.846], [7.91, 7.113, 8.18], [4.909, 0.551, 9.067], [0.298, 6.243, 12.163], [7.689, 4.542, 8.75], [4.425, 1.895, 9.816], [3.37, 6.848, 8.312], [4.588, 9.682, 10.183], [8.692, 6.885, 10.882], [9.686, 0.306, 11.84], [0.978, 6.556, 23.151], [0.97, 2.554, 21.583], [0.978, 5.079, 21.767], [4.476, 1.302, 23.164], [0.898, 9.374, 17.988], [5.808, 0.521, 17.433], [2.728, 5.406, 23.583], [0.919, 0.309, 19.373], [3.266, 0.418, 13.697], [4.37, 4.035, 17.603], [6.225, 3.965, 22.057], [6.228, 0.154, 23.59], [0.974, 1.299, 23.163], [7.974, 10.333, 21.769], [9.45, 1.062, 19.323], [2.704, 3.961, 19.909], [2.529, 9.408, 19.988], [4.482, 1.342, 15.888], [4.815, 5.593, 16.474], [3.027, 2.512, 16.818], [7.976, 6.555, 23.154], [4.472, 7.803, 21.576], [0.976, 10.334, 21.762], [0.805, 4.207, 18.98], [2.725, 2.596, 23.538], [7.971, 2.556, 21.578], [1.645, 8.86, 14.814], [0.151, 3.473, 15.893], [6.228, 7.845, 23.531], [7.975, 1.304, 23.162], [4.477, 10.33, 21.775], [2.726, 3.964, 22.062], [0.24, 6.099, 18.924], [6.619, 2.55, 13.97], [4.291, 1.613, 18.418], [7.497, 9.723, 17.597], [6.226, 9.217, 22.059], [9.725, 9.22, 22.048], [4.548, 3.2, 19.483], [5.277, 0.96, 14.023], [1.664, 1.753, 18.323], [4.476, 6.55, 23.158], [2.72, 7.848, 23.529], [9.718, 2.6, 23.54], [7.972, 7.805, 21.569], [1.115, 7.818, 19.372], [5.406, 6.774, 17.911], [9.727, 5.41, 23.581], [4.475, 5.079, 21.768], [6.801, 1.109, 19.28], [9.726, 7.851, 23.519], [4.545, 8.155, 19.118], [4.472, 2.552, 21.578], [2.724, 9.216, 22.054], [1.555, 2.074, 15.514], [9.599, 3.865, 20.038], [3.586, 3.994, 15.028], [6.25, 9.002, 19.968], [7.988, 9.966, 19.429], [9.727, 0.156, 23.579], [6.226, 5.404, 23.582], [2.836, 7.152, 18.702], [4.588, 9.457, 17.658], [8.177, 2.693, 19.16], [2.721, 0.154, 23.582], [6.413, 3.816, 19.84], [7.975, 5.083, 21.766], [0.978, 7.805, 21.565], [6.223, 2.596, 23.533], [9.724, 3.967, 22.062], [1.66, 4.126, 17.158], [9.84, 9.089, 19.957], [9.686, 3.465, 17.685], [0.455, 0.064, 16.025], [1.006, 4.91, 14.719], [5.436, 4.356, 13.266], [2.448, 2.505, 13.366], [7.733, 2.289, 15.464], [8.458, 6.656, 16.235], [8.439, 6.283, 18.447], [7.866, 8.745, 15.658], [7.124, 2.548, 17.222], [2.095, 9.594, 13.268], [6.815, 0.51, 15.452], [3.298, 6.44, 15.411], [6.343, 5.453, 15.153], [9.472, 1.701, 15.363], [2.685, 8.35, 16.631]]}, "structure_after_r2SCAN": {"cell_angstrom": [10.5, 10.5, 29.0], "elements": "O Si O O O Si Si Si Si O O Si O O Si O O Si O O O Si O O O O O Si Si Si O O O O O Si O Si O Si O O O Si Si O O O Si Si O O Si O Si O O O O O O Si O O Si O O O O O O Si Hf O O Hf O Hf O Hf O O Hf O Hf O O O O O Hf Hf Hf O O Hf O O O Hf O Hf O Hf O O O O Hf Hf Hf Hf O Hf O O O Hf O O O O O Hf O Hf O O O O Hf O O O O Hf O O O O O Hf O O O Na O Na Na Ta O Na Na O Ta O O O O Na", "tags": "0001011010000111101011011110001101000101110000011001111010000110010101112222112111222211111122212211222211112211122221122121221111122111212222111111111111111111", "positions_angstrom": [[9.705, 2.914, 5.492], [5.353, 4.503, 6.903], [2.316, 9.972, 6.017], [6.177, 3.646, 10.807], [0.91, 6.389, 7.833], [9.256, 6.085, 12.165], [6.898, 9.935, 11.504], [0.956, 6.766, 6.233], [2.812, 5.224, 14.454], [6.154, 0.969, 8.098], [7.594, 1.298, 5.93], [10.492, 2.656, 8.642], [0.578, 3.699, 7.547], [7.089, 8.816, 10.294], [5.477, 2.182, 11.028], [2.101, 7.723, 9.955], [2.12, 10.199, 10.458], [9.18, 1.547, 6.269], [6.536, 0.916, 10.791], [6.654, 5.392, 6.524], [0.952, 3.673, 12.007], [3.141, 8.906, 10.497], [1.204, 1.643, 9.02], [0.464, 10.381, 12.758], [8.539, 6.459, 13.562], [3.21, 8.468, 12.069], [8.92, 4.5, 11.975], [7.882, 5.614, 7.529], [3.874, 9.891, 6.553], [2.011, 6.292, 9.018], [8.855, 4.15, 14.992], [6.324, 6.25, 10.154], [5.508, 2.968, 6.386], [2.895, 5.356, 12.736], [10.183, 0.298, 5.919], [0.75, 9.684, 6.482], [4.953, 0.424, 5.851], [7.539, 7.328, 9.842], [9.308, 1.839, 7.867], [1.587, 5.19, 11.794], [10.053, 0.051, 10.273], [4.714, 2.197, 12.409], [0.666, 5.363, 5.41], [6.073, 1.426, 6.533], [3.725, 6.947, 6.716], [9.153, 5.271, 6.684], [5.13, 4.514, 8.524], [1.934, 5.161, 10.156], [9.922, 3.335, 11.519], [10.303, 4.247, 6.226], [4.221, 5.457, 6.258], [9.906, 3.383, 9.916], [0.935, 0.101, 9.438], [8.387, 10.036, 12.184], [6.313, 4.715, 9.612], [3.804, 10.355, 8.118], [9.476, 1.912, 12.077], [2.442, 7.147, 5.78], [4.506, 8.368, 6.478], [0.769, 9.697, 8.116], [0.193, 8.203, 6.016], [8.202, 5.684, 15.049], [5.938, 9.81, 12.775], [7.91, 7.113, 8.18], [4.909, 0.551, 9.067], [0.387, 6.249, 12.089], [7.689, 4.542, 8.75], [4.431, 1.9, 9.806], [3.37, 6.848, 8.312], [4.607, 9.664, 10.146], [8.743, 6.905, 10.852], [9.728, 0.328, 11.838], [1.459, 6.503, 22.922], [1.45, 2.501, 21.354], [1.459, 5.026, 21.538], [4.957, 1.249, 22.934], [1.38, 9.417, 17.787], [6.221, 0.507, 17.265], [3.208, 5.352, 23.354], [1.351, 0.28, 19.215], [3.395, 0.346, 13.656], [4.722, 4.006, 17.407], [6.706, 3.912, 21.828], [6.709, 0.1, 23.361], [1.455, 1.246, 22.934], [8.455, 10.279, 21.54], [9.897, 1.012, 19.127], [3.179, 3.954, 19.698], [3.037, 9.318, 19.759], [4.742, 1.308, 15.765], [5.04, 5.664, 16.419], [3.329, 2.507, 16.685], [8.457, 6.502, 22.925], [4.953, 7.75, 21.347], [1.457, 10.281, 21.533], [1.262, 4.13, 18.83], [3.206, 2.542, 23.309], [8.452, 2.502, 21.349], [1.729, 8.807, 14.717], [0.423, 3.458, 15.743], [6.709, 7.792, 23.302], [8.456, 1.25, 22.933], [4.958, 10.277, 21.546], [3.207, 3.91, 21.833], [0.709, 6.047, 18.75], [6.792, 2.518, 13.787], [4.684, 1.584, 18.256], [7.972, 9.767, 17.348], [6.706, 9.164, 21.83], [10.206, 9.166, 21.819], [5.012, 3.173, 19.278], [5.44, 0.936, 13.933], [2.021, 1.838, 18.247], [4.957, 6.497, 22.929], [3.2, 7.795, 23.3], [10.199, 2.546, 23.31], [8.452, 7.752, 21.34], [1.569, 7.772, 19.117], [5.843, 6.734, 17.821], [10.208, 5.357, 23.352], [4.956, 5.026, 21.539], [7.236, 1.055, 19.092], [10.207, 7.797, 23.29], [4.954, 8.15, 18.953], [4.953, 2.498, 21.349], [3.205, 9.163, 21.825], [1.805, 2.032, 15.435], [10.036, 3.833, 19.826], [3.79, 3.972, 14.85], [6.714, 8.963, 19.729], [8.448, 9.916, 19.192], [10.208, 0.102, 23.35], [6.707, 5.35, 23.353], [3.272, 7.133, 18.338], [5.045, 9.416, 17.452], [8.609, 2.646, 18.967], [3.202, 0.1, 23.353], [6.888, 3.788, 19.612], [8.456, 5.029, 21.537], [1.459, 7.751, 21.336], [6.704, 2.543, 23.304], [10.205, 3.914, 21.833], [1.991, 4.131, 16.966], [10.322, 9.048, 19.724], [10.016, 3.411, 17.508], [0.596, 0.051, 15.942], [1.229, 4.934, 14.593], [5.58, 4.348, 13.257], [2.585, 2.47, 13.29], [7.995, 2.269, 15.232], [8.72, 6.591, 16.21], [8.813, 6.135, 18.45], [8.097, 8.655, 15.459], [7.45, 2.486, 17.012], [2.163, 9.593, 13.202], [7.07, 0.481, 15.238], [3.547, 6.454, 15.244], [6.555, 5.457, 15.1], [9.74, 1.716, 15.101], [3.099, 8.512, 16.394]]}, "run_times": ["melt and quench of 2 cells with the learned potential PET-MAD, 64 runs (160 atoms): 1,994 to 6,026 s each on 4 vCPUs (AMD EPYC, Intel Xeon).", "r²SCAN relaxation, 127 runs (160 atoms): 106 to 1,113 s each on 16 vCPUs (AMD EPYC, Intel Xeon).", "HSE06 single point, 4 runs (160 atoms): 590 to 739 s each on 16 vCPUs (AMD EPYC, Intel Xeon)."]}